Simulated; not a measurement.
{"step": "In–H → H in one of that atom's back bonds", "site": "a dangling bond on In, backed by two P and one O", "place": "0.4 Å into the InP from interface 2, the lower cation-terminated (001) face of InP under Al₂O₃", "stack": "Al₂O₃ on In-terminated InP(001)", "model": "The clean cell has 262 atoms and is 11.8 × 11.8 Å in the plane. It repeats 19 Å of InP and 13 Å of amorphous Al₂O₃, with no vacuum. The cell is a periodic stack of 19 Å of InP(001), at its own r²SCAN lattice in the plane, and 13 Å of amorphous Al₂O₃, of about 3.2 g/cm³. The channel's two faces have 34 In–O and 2 In–H bonds. The film has just enough oxygen to close every shell. The learned potentials NEP89 and PET-MAD melted the film and cooled it over about 140 ps, with restraints that kept the faces' chosen bonds, the layers and a small dipole, and kept it from crystallising. It was chosen from several such quenches for a clean gap and a weak field in the channel, in r²SCAN, as Al₂O₃ on cation-terminated In₀.₅Ga₀.₅As(001), whose elements were then changed. r²SCAN made and undid 12 defects in it, to let it settle, and relaxed its atoms and its period. A real interface has many local structures, and this is only one model. The disorder of so small a cell leaves a built-in field of about 0.5 V/nm in the film, in HSE06, which shifts its levels with depth.", "method": "Plane-wave PAW DFT in our DFT code, with waves that fade out about a cutoff of 510 eV and end at 561, the one k-point (¼, ¼, ¼) and 0.01 eV of Gaussian smearing. A model of springs sketched routes for this step, with its possible partners and the sides from which they meet. A learned potential followed those, and proposed 2 routes. The meta-GGA r²SCAN took a single point at each one's top, and relaxed the ends of each, with all atoms free in a fixed lattice. It ran a climbing-image nudged elastic band of five inner images on 1 of them. The screened hybrid HSE06 then relaxed that route's ends and band again. The values in the double range-separated hybrid HISS are single points on HSE06's structures. The values in the GGA RPBE are single points on r²SCAN's structures. The periodic images of each stage's fitted dipole are removed by this study's own model of layered dielectrics. Every functional's start, top and end were solved with a search for lower electronic states. This is one step at one site of one model, and another mechanism can be lower. The energies have no vibrations, tunnelling or temperature.", "known_errors": "Against 10 measured activation energies of H₂'s reaction with dangling bonds and of the H's loss, with zero-point terms, HSE06 was 0.35 eV off on average (16% of their size). That missed our marks, but beat predicting no change between like cases. The others' mean misses were: HISS 0.36 eV (17%), r²SCAN 0.39 eV (18%). At the Si and Ge of a channel, its barriers counted from H₂ in the gas were on average 0.33 eV too low (21%), and its energies to free an H atom 0.48 eV too high (18%). Some of the measured barriers count from H₂ dissolved in the oxide, which could move that first error by 0.1 eV (6%) either way. Those are all in Si, SiGe, SiC or SiO₂, and no other material's, passivant's or step's energy was checked. In 162 cases drawn at random, a wider search from another seed found a top over 0.1 eV lower in r²SCAN for 11, by up to 1.05 eV (65% of its barrier). In 124 cases, VASP's r²SCAN barrier on the same structures differed by 0.01 eV on average (0.9%).", "notes": ["In HSE06 and r²SCAN H263 ends on P10 alone, and not midway in a bond.", "In r²SCAN another route's end, with the products placed otherwise, lies 0.18 eV under this one's, so the barrier from there is that much higher."], "conventions": "The reaction energy is the end's less the start's. Each is this route's own local minimum, with the reactants or the products side by side, and their lowest form can lie well under it. Atoms keep their numbers in the clean stack, but for added ones and the site's own H, which follow those, and z runs across the layers. Each near atom is given in one periodic image, so a bond may cross the cell's edge. An IAO charge is an atom's charge in our DFT code's intrinsic atomic orbitals.", "bonds_in_HSE06": {"broken": ["In2–P9", "In2–P10", "In2–H263"], "formed": ["P10–H263"]}, "barrier_eV": {"HSE06": 1.21, "HISS": 1.32, "r²SCAN": 1.2, "RPBE": 1.16}, "reverse_barrier_eV": {"HSE06": 0.88, "HISS": 0.85, "r²SCAN": 0.91, "RPBE": 0.95}, "reaction_energy_eV": {"HSE06": 0.33, "HISS": 0.47, "r²SCAN": 0.29, "RPBE": 0.21}, "agreement_of_the_functionals": {"spread_of_the_barrier": "0.16 eV, or 13% of HSE06's barrier", "all_give_the_reaction_energy_one_sign": true}, "paths": {"HSE06": {"distance_along_it_angstrom": [0.0, 0.88, 1.73, 2.72, 3.65, 4.53, 5.4], "uncorrected_energy_eV": [0.0, 0.1, 0.56, 1.22, 0.69, 0.46, 0.34], "lengths_angstrom": {"In2–P9": [2.56, 2.57, 2.54, 2.67, 2.97, 3.49, 4.15], "In2–P10": [2.63, 2.69, 3.13, 3.43, 3.53, 3.51, 3.52], "In2–H263": [1.74, 1.72, 1.68, 1.76, 2.2, 2.54, 2.84], "P10–H263": [3.28, 3.12, 2.65, 1.89, 1.42, 1.41, 1.42]}}, "r²SCAN": {"distance_along_it_angstrom": [0.0, 0.86, 1.76, 2.74, 3.6, 4.63, 5.46], "uncorrected_energy_eV": [0.0, 0.07, 0.53, 1.21, 0.72, 0.41, 0.3], "lengths_angstrom": {"In2–P9": [2.56, 2.56, 2.55, 2.68, 2.93, 3.6, 4.17], "In2–P10": [2.64, 2.66, 3.07, 3.41, 3.51, 3.52, 3.54], "In2–H263": [1.75, 1.72, 1.69, 1.75, 2.13, 2.58, 2.87], "P10–H263": [3.29, 3.17, 2.7, 1.93, 1.45, 1.41, 1.42]}}}, "hydrogen's_vibrations_in_r²SCAN": {"moving_atoms_with_all_others_held": ["H263"], "harmonic_modes_per_cm": {"start": [407, 646, 1688], "top": ["626i", 503, 1485], "end": [587, 636, 2286]}, "zero_point_energy_to_add_eV": {"barrier": {"H": -0.047, "D": -0.033}, "reverse_barrier": {"H": -0.094, "D": -0.067}, "reaction_energy": {"H": 0.048, "D": 0.034}}}, "rates": {"about": "Estimates as (kT/h) exp(−barrier/kT), with any zero-point term above, and with no entropy or tunnelling. They are for atoms that already lie as at that end, so the supply of a reactant isn't in them. A barrier under 0.15 eV has none, nor has a path with no top between its ends, or an end that is held or that lies over a dip. The isotope ratio is from the harmonic partition functions of the modes above. An error of 0.1 eV is a factor of 18 at 125 °C, and of 6 at 400 °C.", "forward at 125 °C": {"log10_per_second": {"HSE06": -1.8, "HISS": -3.2, "r²SCAN": -1.7, "RPBE": -1.2}, "spread_in_decades": 2.0, "rate_over_that_with_D_for_every_moving_H": 1.7}, "forward at 400 °C": {"log10_per_second": {"HSE06": 4.4, "HISS": 3.6, "r²SCAN": 4.5, "RPBE": 4.8}, "spread_in_decades": 1.2, "rate_over_that_with_D_for_every_moving_H": 1.5}, "reverse at 125 °C": {"log10_per_second": {"HSE06": 3.0, "HISS": 3.3, "r²SCAN": 2.6, "RPBE": 2.1}, "spread_in_decades": 1.2, "rate_over_that_with_D_for_every_moving_H": 2.4}, "reverse at 400 °C": {"log10_per_second": {"HSE06": 7.3, "HISS": 7.5, "r²SCAN": 7.0, "RPBE": 6.7}, "spread_in_decades": 0.8, "rate_over_that_with_D_for_every_moving_H": 1.8}}, "electrons_in_HSE06": {"gap of InP, eV": 1.32, "start": {"iao_charges": {"H263": -0.16, "In2": 0.62, "P10": -0.36}}, "top": {"iao_charges": {"H263": -0.03, "In2": 0.66, "P10": -0.4}, "localised orbitals over the valence edge of InP": [{"eV": 0.75, "spin": "both", "filling": 1.0, "largest_shares": {"P10": 0.33, "H263": 0.14, "In2": 0.14, "P9": 0.06}}]}, "end": {"iao_charges": {"H263": 0.04, "In2": 0.55, "P10": -0.18}, "localised orbitals over the valence edge of InP": [{"eV": -0.13, "spin": "both", "filling": 1.0, "largest_shares": {"In2": 0.27, "P9": 0.11, "O118": 0.06, "P10": 0.04}}]}}, "ends_in_HSE06": {"start": [{"atom": "H263", "bonds_angstrom": {"In2": 1.743}}, {"atom": "In2", "bonds_angstrom": {"H263": 1.743, "O118": 2.135, "P9": 2.561, "P10": 2.634}, "bond_angles_degrees": [93.6, 94.9, 110.1, 113.4, 120.0, 125.3]}, {"atom": "P10", "bonds_angstrom": {"In21": 2.57, "In20": 2.575, "In2": 2.634, "In7": 2.65}, "bond_angles_degrees": [100.5, 102.0, 102.9, 111.2, 112.8, 126.7]}], "end": [{"atom": "H263", "bonds_angstrom": {"P10": 1.419}}, {"atom": "In2", "bonds_angstrom": {"O118": 2.17}}, {"atom": "P10", "bonds_angstrom": {"H263": 1.419, "In21": 2.556, "In20": 2.64, "In7": 2.671}, "bond_angles_degrees": [95.0, 101.3, 106.6, 109.4, 111.7, 127.8]}]}, "near_atoms_in_HSE06_angstrom": {"start": {"H263": [-0.08, -1.41, -1.01], "In2": [-1.26, -0.63, 0.01], "P10": [0.51, 0.8, 1.34], "In7": [2.43, 1.76, -0.22], "O118": [-3.07, 0.28, -0.66], "P9": [-2.46, -2.24, 1.6], "O153": [1.78, 0.18, -3.23], "In20": [-0.94, 2.13, 2.99], "O127": [1.74, 2.63, -1.93], "In21": [1.9, -0.68, 2.92], "O121": [-2.63, -2.31, -1.72], "O249": [-1.3, -0.66, -3.5], "O262": [0.51, -2.38, -3.24], "Al142": [0.43, -0.81, -3.98], "Al258": [-1.3, -2.53, -2.93], "Al206": [1.18, 1.87, -3.61], "In5": [2.07, -3.92, 0.21], "Al197": [-3.79, -0.96, -1.69], "O254": [-0.21, 3.09, -3.34], "O183": [-2.44, 1.97, -3.76], "In3": [-4.33, 2.36, -0.05], "O125": [2.08, -4.23, -1.84], "O236": [-0.67, -4.32, -2.54], "Al148": [-1.76, 0.63, -4.73], "P15": [3.31, 3.53, 1.55], "In1": [-3.49, -3.82, -0.16], "Al190": [1.02, -4.09, -3.33], "Al225": [-4.09, 1.68, -3.31]}, "top, those over 0.1 Å from the start": {"H263": [0.0, 0.0, 0.0], "In2": [-1.56, -0.65, -0.49], "P10": [0.85, 0.81, 1.48], "In7": [2.52, 1.83, -0.2], "O118": [-3.4, 0.33, -0.8], "P9": [-2.42, -2.21, 1.49], "In20": [-0.83, 2.07, 2.95], "In21": [2.07, -0.69, 3.05], "O121": [-2.62, -2.14, -1.77], "Al197": [-4.01, -0.98, -1.81], "In1": [-3.6, -3.94, 0.0]}, "end, those over 0.1 Å from the start": {"H263": [0.02, -0.24, 0.94], "In2": [-1.25, 0.87, -1.34], "P10": [0.81, 0.78, 1.52], "In7": [2.52, 1.83, -0.25], "O118": [-3.36, 0.57, -0.95], "P9": [-2.2, -2.07, 1.42], "In21": [2.08, -0.77, 3.1], "O121": [-2.65, -2.19, -1.75], "O249": [-1.32, -0.56, -3.45], "O262": [0.46, -2.31, -3.14], "Al197": [-3.89, -0.91, -1.73], "In3": [-4.45, 2.36, -0.1], "In1": [-3.4, -3.73, -0.12]}}, "run_times": ["r²SCAN relaxation in our DFT code (262 atoms): 101 s on 16 vCPUs (AMD EPYC).", "r²SCAN single point with a search for lower states in our DFT code, 4 runs (262 atoms): 168 to 671 s each on 16 vCPUs (AMD EPYC, Intel Xeon).", "sketches of the reaction's routes from a model of springs: 4 s on 2 vCPUs (AMD EPYC).", "searches for saddles and their ends with a learned potential, and not DFT (262 atoms): 67 s on one shared H100.", "r²SCAN single point in our DFT code, 2 runs (262 atoms): 55 to 292 s each on 16 vCPUs (AMD EPYC, Intel Xeon).", "r²SCAN relaxation of a reaction's end in our DFT code, 4 runs (262 atoms): 119 to 256 s each on 16 vCPUs (AMD EPYC, Intel Xeon).", "r²SCAN elastic band in our DFT code (262 atoms): 665 s on 32 vCPUs (Intel Xeon).", "HSE06 relaxation in our DFT code (262 atoms): 233 s on 32 vCPUs (AMD EPYC).", "HSE06 single point with a search for lower states in our DFT code (262 atoms): 54 s on one H200.", "HSE06 relaxation of a reaction's end in our DFT code, 2 runs (262 atoms): 162 to 178 s each on 32 vCPUs (AMD EPYC).", "HSE06 elastic band in our DFT code (262 atoms): 2,169 s on 32 vCPUs (AMD EPYC).", "HSE06 single point with a search for lower states in our DFT code, 3 runs (262 atoms): 1,137 to 2,894 s each on 32 vCPUs (AMD EPYC, Intel Xeon).", "HISS single point with a search for lower states in our DFT code, 3 runs (262 atoms): 1,068 to 1,558 s each on 32 vCPUs (Intel Xeon).", "HISS single point with a search for lower states in our DFT code (262 atoms): 61 s on one H200.", "RPBE single point with a search for lower states in our DFT code, 4 runs (262 atoms): 130 to 176 s each on 16 vCPUs (AMD EPYC).", "r²SCAN displacements of hydrogen in our DFT code, 3 runs (262 atoms): 263 to 476 s each on 16 vCPUs (AMD EPYC, AMD EPYC 9755, Intel Xeon)."]}